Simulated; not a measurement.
{"formula": "Ba3In2(HPO3)6", "space_group": "R-3", "property": "orbital make-up of the electronic states", "method": {"name": "r²SCAN, with Löwdin's projections of the states", "program": "our DFT code", "known_error": "In our tests on 61 crystals, our DFT code and VASP agreed within 0.05 eV on a centre and 1 point on a share nine times in ten, but another choice of orbitals often changes a share by 10 to 60% of itself, and typically moves a centre by 0.1 eV, or by 0.3 for an early metal's d and 0.7 for a metal's p."}, "notes": ["Our DFT code projects the states on free atoms' orbitals, made orthogonal by Löwdin's method, and our own script averages over energy, so counts and shares are approximate.", "A shell's centre is the mean energy of the middle 80% of its filled states, over all its element's atoms, and its marks are the means around their 10% and 90% points. Its count includes its share of the bonds, so a formally empty shell has one too.", "What a shell has below the lowest energy that is counted, as in the 2s bands of N, O and F, is left out, so its count can be short.", "Energies are from the valence-band top, and states are counted down to −12 eV, or −17 for Ba 5p and In 5s. A shell may have gaps between its marks, so its centre is a mean and needn't be a level. Weight in a distant band can pull a mark far out, and the centre too.", "The shares of the highest filled and the lowest empty state are means over any states that are degenerate with them. Those within 0.3 eV can differ, since a flatter band nearby can outweigh that state.", "The rest of the states lies in shells that aren't named, such as most elements' outer s, or in no orbital, as between the atoms. At the lowest empty state it is so large that the named shells are a poor description. Most metals' empty p shells aren't projected on, so their neighbours' counts and shares take in part of that weight.", "The empty d shell of Ba is projected on for the shares, and not for the counts.", "The d shell of Ba is wide enough to take in part of the neighbours' states, so its weight in the filled states can be too high.", "These states are calculated without spin–orbit coupling, which would split Ba 5p and In 5p.", "The remaining notes are on the crystal's structure and ground state.", "The gap in r²SCAN is typically 20 to 30% too narrow, by our tests."], "values": {"filled_shells": {"Ba 5p": {"electrons_per_atom": 6.0, "centre_eV": -10.07, "lower_mark_eV": -10.2, "upper_mark_eV": -9.2}, "In 5s": {"electrons_per_atom": 0.5, "centre_eV": -6.24, "lower_mark_eV": -8.3, "upper_mark_eV": -2.5}, "In 5p": {"electrons_per_atom": 0.8, "centre_eV": -4.51, "lower_mark_eV": -7.7, "upper_mark_eV": -1.8}, "H 1s": {"electrons_per_atom": 1.1, "centre_eV": -3.56, "lower_mark_eV": -7.8, "upper_mark_eV": -0.3}, "P 3p": {"electrons_per_atom": 1.5, "centre_eV": -4.88, "lower_mark_eV": -7.1, "upper_mark_eV": -2.9}, "O 2p": {"electrons_per_atom": 5.1, "centre_eV": -2.21, "lower_mark_eV": -5.6, "upper_mark_eV": -0.4}}, "shares_within_0.3_eV_of_the_valence_band_top_percent": {"O 2p": 87, "H 1s": 8, "Ba 5d": 1, "the rest": 3}, "shares_within_0.3_eV_of_the_conduction_band_bottom_percent": {"In 5s": 41, "O 2p": 11, "P 3p": 7, "Ba 5d": 4, "H 1s": 3, "the rest": 33}, "shares_of_the_highest_filled_state_percent": {"O 2p": 98, "the rest": 2}, "shares_of_the_lowest_empty_state_percent": {"In 5s": 37, "O 2p": 8, "H 1s": 5, "P 3p": 4, "Ba 5d": 2, "the rest": 44}}, "structure": {"cell": {"a": 16.013, "c": 13.426}, "sites": [["Ba", "18f", 0.0095, 0.2599, 0.9167], ["In", "3a", 0, 0, 0], ["In", "9e", 0.5, 0, 0], ["H", "18f", 0.0295, 0.8729, 0.576], ["H", "18f", 0.0362, 0.9377, 0.7707], ["P", "18f", 0.017, 0.1501, 0.1787], ["P", "18f", 0.0543, 0.8018, 0.5571], ["O", "18f", 0.014, 0.52, 0.2778], ["O", "18f", 0.0295, 0.2946, 0.402], ["O", "18f", 0.0506, 0.812, 0.8429], ["O", "18f", 0.0565, 0.1297, 0.0822], ["O", "18f", 0.056, 0.7923, 0.4437], ["O", "18f", 0.1059, 0.2098, 0.2436]], "relaxed_in": "r²SCAN", "starting_structure": "a measured one from the Crystallography Open Database"}, "ground_state": {"method": "r²SCAN", "program": "our DFT code", "energy_above_hull_meV_per_atom": 0, "magnetic_order": "none"}, "notes_on_the_results": {"notes": ["The highest energy at which Ba 5p holds most of the states is −9.96 eV, and the next band begins 1.25 eV above that."]}, "run_times": {"this_property": ["Our DFT code, r²SCAN single point with density of states, 2 runs (70 atoms, 3×3×3 k-mesh, 6×6×6 k-mesh for the density of states): 2.7 to 2.8 min each on 16 vCPUs (AMD EPYC).", "Of these, the runs added for the analysis of the shells (methods run: r²SCAN) used 45 vCPU-minutes.", "Of these, the runs added for the analysis of the band edges (methods run: r²SCAN) used 43 vCPU-minutes.", "A calculation may also rest on runs that weren't added for it."]}}